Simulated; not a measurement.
{"formula": "RhAs", "space_group": "Pnma", "property": "phonon-limited electrical resistivity", "method": {"name": "Harmonic phonons and their coupling to the electrons by linear response in r²SCAN, without spin–orbit coupling, and then the Boltzmann equation, whose result our own script scales to the converged plasma energy", "program": "dft", "known_error": "In our tests it gave 0.35 to 1.6 times the measured resistivities of 37 compounds, and typically 0.85 times."}, "notes": ["The mesh of phonons stands for a supercell 11 Å wide. The electrons' smearing of 0.4 eV, with which the phonons were calculated, can hide a weak charge-density wave. For the sums over the Fermi surface, the phonons and their coupling were interpolated onto a much denser mesh.", "The resistivity that is given without an axis is the inverse of the conductivity's mean over directions, the mean free path is a mean too, and the plasma energy a root mean square.", "The mean free path isn't scaled to the converged plasma energy, and its convergence with the mesh for the Fermi surface wasn't checked. With an eighth of the points on the mesh for the Fermi surface, the resistivity comes out within 1%, and the wire's differs by under 1%. The full mesh's density of states is within 3% of the converged one. The phonons' own mesh wasn't refined. At q = (0, 0, 0.5), q = (0, 0.5, 0.5), q = (0.5, 0, 0) and q = (0.5, 0.5, 0) in the reciprocal axes of the cell that is given, where a distortion would double the primitive cell, the phonons are merely interpolated, so an instability there could be missed.", "In our tests on 20 superconductors, λ in r²SCAN was typically 1.5 times the value inferred from experiment."], "values": {"resistivity_300K_microohm_cm": 54, "resistivity_by_axis_300K_microohm_cm": {"a": 96, "b": 50, "c": 41}, "resistivity_rise_300K_percent_per_K": 0.36, "resistivity_77K_microohm_cm": 9.1, "resistivity_of_8nm_wire_along_best_of_three_axes_300K_microohm_cm": 58, "current_weighted_mean_free_path_300K_nm": 4.4, "drude_lifetime_300K_fs": 9.0, "electronic_thermal_conductivity_by_wiedemann_franz_300K_W_per_m_K": 13, "plasma_energy_eV": 3.2, "plasma_energy_by_axis_eV": {"a": 2.5, "b": 3.3, "c": 3.6}, "root_mean_square_fermi_speed_1e6_m_per_s": 0.38, "states_of_both_spins_at_fermi_level_per_eV_per_atom": 0.42, "electron_phonon_coupling_lambda": 0.44, "transport_electron_phonon_coupling": 0.48, "phonon_energy_below_which_half_of_the_transport_coupling_lies_meV": 15, "phonon_energy_below_which_half_of_the_resistivity_at_77K_lies_meV": 13}, "structure": {"cell": {"a": 5.674, "b": 3.614, "c": 6.091}, "sites": [["Rh", "4c", -0.0009, 0.25, 0.1953], ["As", "4c", 0.1968, 0.25, 0.5861]], "relaxed_in": "r²SCAN", "starting_structure": "a measured one from the Crystallography Open Database"}, "ground_state": {"method": "r²SCAN", "program": "dft", "energy_above_hull_meV_per_atom": 23, "magnetic_order": "none"}, "notes_on_the_results": {"notes": ["In μΩ cm, the resistivity is 1207 times the transport coupling, λ_tr, over the square of the plasma energy in eV, times 0.96 for how fully 300 K excites the phonons, and times 0.98 for the rest: the current favours the states that scatter least, and the bands change within kT of the Fermi level. The rise with temperature and the value at 77 K are by Ziman's formula, which at 77 K lay 10 to 80% above the full Boltzmann equation in our tests.", "The wire is a square one along c, the best of three directions at right angles, whose walls scatter every electron diffusely. Wires in other directions may differ: in our two tests on cubic metals, they gave up to 7% more in NiAl, and about twice as much in ReO₃."]}, "run_times": {"this_property": ["r²SCAN single point (8 atoms, 72 k-points): 10 s on 4 vCPUs (Intel Xeon Platinum 8375C).", "r²SCAN single point (8 atoms, 672 k-points): 4 s on 16 vCPUs (AMD EPYC).", "r²SCAN relaxation (8 atoms, 320 k-points, 4 steps): 11 s on 4 vCPUs (AMD EPYC 9R45).", "r²SCAN DFPT electron–phonon coupling with its ground state, Boltzmann resistivity and Eliashberg equations (8 atoms, 216 k-points, 8-point q-mesh, 4,096-point fine k- and q-mesh): 32 min on 60 vCPUs (Intel Xeon).", "Together these used 32 vCPU-hours."]}}